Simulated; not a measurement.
{"formula": "CaMgSiO4", "space_group": "Pnma", "property": "relaxed structure and ground state", "method": {"name": "vdW-DF3-opt2", "program": "VASP 6.6.1", "in_general": "The crystal is relaxed with density functional theory in VASP, a plane-wave PAW code, using vdW-DF3-opt2, a nonlocal van der Waals functional, with spin. DFT starts from a learned potential's guess (PET-MAD or PET-OMat) where that lies near the starting structure, and from the starting structure too where the guess goes far. A few collinear magnetic orders are tried wherever a moment survives, and the relaxation keeps the starting symmetry unless such an order lowers it. All this is at 0 K, for perfectly ordered crystals, without zero-point energy, spin–orbit coupling or a Hubbard U. VASP gives the energies, forces and stresses, and our own optimiser moves the atoms and the cell, with the stress corrected for the finite cutoff."}, "values": {"volume_Å3_per_atom": 12.18, "density_g_per_cm3": 3.05, "formation_energy_eV_per_atom": -3.154, "band_gap_eV": 4.68, "least_direct_gap_eV": 4.68, "magnetic_order": "none"}, "structure": {"cell": {"a": 11.077, "b": 6.368, "c": 4.836}, "sites": [["Ca", "4c", 0.2237, 0.25, 0.4787], ["Mg", "4a", 0, 0, 0], ["Si", "4c", 0.4187, 0.25, 0.9125], ["O", "4c", 0.0523, 0.25, 0.7472], ["O", "4c", 0.4224, 0.25, 0.2493], ["O", "8d", 0.1479, 0.5436, 0.2721]], "relaxed_in": "vdW-DF3-opt2", "starting_structure": "a measured one from the Crystallography Open Database", "before_relaxation": {"space_group": "Pnma", "cell": {"a": 11.11, "b": 6.389, "c": 4.828}, "sites": [["Ca", "4c", 0.2232, 0.25, 0.4775], ["Mg", "4a", 0, 0, 0], ["Si", "4c", 0.4184, 0.25, 0.911], ["O", "4c", 0.051, 0.25, 0.746], ["O", "4c", 0.4223, 0.25, 0.2457], ["O", "8d", 0.1475, 0.5457, 0.2733]]}}, "measured": ["Measured at an unlisted temperature: a = 11.110 Å, b = 6.389 Å and c = 4.828 Å (Pilati et al., Acta Crystallographica B, 1995; COD 2101344). The relaxed volume is 0.5% smaller. In the measured cell, the relaxed fractional coordinates put every atom within 0.02 Å of its measured place."], "notes_on_the_results": {"notes": ["Relaxed CaMgSiO₄: space group Pnma, 28 atoms in the primitive cell, 12.18 Å³ per atom, 3.05 g/cm³", "Neighbours: Ca has 6 O at 2.28 to 2.47 Å [CaO₆ octahedron, angles 66 to 110°]. Mg has 6 O (2 at 2.09, 2 at 2.12 and 2 at 2.18 Å) [MgO₆ octahedron, angles 76 to 104°]. Si has 4 O (1 at 1.63, 2 at 1.65 and 1 at 1.67 Å) [SiO₄ tetrahedron, angles 102 to 116°]. O1 has 1 Si at 1.67 Å, 2 Mg at 2.09 Å and 1 Ca at 2.30 Å. O2 has 1 Si at 1.63 Å, 2 Mg at 2.18 Å and 1 Ca at 2.47 Å. O3 has 1 Si at 1.65 Å, 1 Mg at 2.12 Å and 2 Ca at 2.28 and 2.40 Å. The shortest Mg–Si distance is 2.71 Å, Ca–Si 3.01 Å, Mg–Mg 3.18 Å, Ca–Mg 3.45 Å and Si–Si 3.75 Å.", "Formation energy: −3.154 eV per atom, from fcc Ca (space group Fm-3m), hcp Mg (space group P6_3/mmc), Si (space group Fd-3m) and O₂ molecules.", "Magnetism: no moments survive from a start with parallel spins.", "Band gap (vdW-DF3-opt2): 4.68 eV, direct, at Γ."]}, "run_times": {"this_calculation": ["VASP, vdW-DF3-opt2 single point, 2 runs (28 atoms): 1.8 min (60 k-points) and 5.2 min (18 k-points, spin-polarised, light settings) on 32 vCPUs (AMD EPYC).", "The learned potential PET-OMat, finite-difference Hessian to precondition DFT's relaxation (28 atoms): 13 s on 4 vCPUs (AMD EPYC).", "VASP, vdW-DF3-opt2 relaxation (28 atoms, 18 k-points, 3 steps): 7.4 min on 32 vCPUs (AMD EPYC).", "VASP, vdW-DF3-opt2 single point with band energies (28 atoms, 24 k-points, bands at 71 k-points): 3.3 min on 32 vCPUs (AMD EPYC).", "Together these used 9.5 vCPU-hours."]}}